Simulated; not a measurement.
{"formula": "LaAl7", "space_group": "Fm-3m", "property": "optical response and colour of a metal", "method": {"name": "r²SCAN", "program": "dft", "known_error": "In our tests on 21 metals, its reflectance near 633 nm missed the measured one by 4 percentage points in the median, but by 19 to 28 in copper, TiN and AuAl₂, and in an earlier test by 38 in VN."}, "notes": ["The spectrum is that of independent particles, without local fields or spin–orbit coupling. The free electrons' damping isn't calculated, but taken as 0.1 eV. The transitions between bands are smeared by 0.1 eV, and their lifetimes, which would smooth peaks and dips, are left out.", "A reflectance is a flat surface's at normal incidence, and the colour is that of its mirror reflection in daylight. They and ε are means over polarisations. The film is free-standing and has that mean ε, and the sunlight is AM1.5G. The sphere is far smaller than the wavelength, and a value for a range is a mean over photon energy. The dip is the lowest clear local minimum from 390 to 750 nm, and its place is only rough.", "r²SCAN misplaces the f levels of La, so the transitions from or to them are unreliable.", "The lowest plasmon is taken as the first energy at which ε₁ rises through zero with an ε₂ under 2, or under 5 if that zero is sharp. The strongest peak of energy loss can lie far higher. Over 8 eV ε₁ often grazes zero, so the plasmon can be many eV wide, and another zero could have counted. Its energy hasn't been tested against measurement."], "values": {"unscreened_plasma_energy_of_free_electrons_eV": 6.68, "lowest_plasmon_eV": 14.56, "interband_onset_eV": null, "reflectance_percent": {"450 nm": 78, "550 nm": 73, "633 nm": 70, "650 nm": 70}, "permittivity_at_633_nm": {"ε1": -14, "ε2": 33}, "dip_in_reflectance": {"wavelength_nm": 650, "reflectance_percent": 70}, "interband_ε2": {"0.5 eV": 192, "0.75 eV": 74, "1 eV": 54, "1.25 eV": 45, "1.5 eV": 33, "2 eV": 34, "3 eV": 14, "5 eV": 4.0}, "plasmonic_quality_−ε1/ε2_at_633_nm": 0.43, "colour_CIELAB": {"L*": 89, "a*": -2, "b*": -4, "C*": 4}, "sunlight_absorbed_by_an_opaque_piece_percent": 21, "daylight_through_a_10_nm_film_percent": 10, "absorption_of_a_small_sphere_in_water_um2_per_um3": {"400 to 700 nm": 6.8, "700 to 1350 nm": 2.4}, "mean_interband_ε2_from_800_to_2500_nm": 67}, "structure": {"cell": {"a": 8.506}, "sites": [["La", "4a", 0, 0, 0], ["Al", "4b", 0.5, 0.5, 0.5], ["Al", "24d", 0, 0.25, 0.25]], "relaxed_in": "r²SCAN", "starting_structure": "a guess, made by putting other elements into a known structure and scaling its cell"}, "ground_state": {"method": "r²SCAN", "program": "dft", "energy_above_hull_meV_per_atom": 275, "magnetic_order": "none"}, "notes_on_the_results": {"notes": ["With the transitions between bands, the lowest plasmon lies at 14.56 eV, where the mean ε₁ rises through zero and ε₂, with the free electrons' part, is 0.12.", "The mean ε₂ of the transitions between bands is already over 1 at 0.3 eV, the lowest energy that is looked at, so no onset is given. A clear window, in which it stays under 1 just above the plasmon, is looked for only where the plasmon lies under 5 eV.", "The absorption of a small sphere of it in water has no strong, clear peak between 0.5 and 5 eV, but rises to 91 μm² per μm³ by 5 eV. The sphere's plasmon needs ε₁ near −3.5 and a small ε₂."]}, "run_times": {"this_property": ["r²SCAN single point with independent-particle optics (8 atoms, 7×7×7 k-mesh, 75 bands, k·p interpolation between the k-points): 24 s on 4 vCPUs (AMD EPYC)."]}}